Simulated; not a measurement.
{"formula": "ZnS", "space_group": "P6_3mc", "property": "electric field gradients and quadrupole couplings", "method": {"name": "r²SCAN", "program": "dft", "known_error": "In our tests on 74 crystals, 83 quadrupole couplings of various elements lay typically 10% from the measured ones, and within 25% four times in five, though small ones can be far off."}, "notes": ["The gradients are for atoms at rest. Vzz is the tensor's principal value of largest size. A coupling is the size of eQVzz/h, for the isotope's tabulated quadrupole moment Q (Stone, IAEA, INDC(NDS)-0833, 2021).", "The remaining notes are on the crystal's structure and ground state.", "The gap in r²SCAN is typically 20 to 30% too narrow, by our tests."], "structure": {"cell": {"a": 3.806, "c": 6.245}, "sites": [["Zn", "2b", "1/3", "2/3", 0], ["S", "2b", "1/3", "2/3", 0.3743]], "relaxed_in": "r²SCAN", "starting_structure": "a measured one from the Crystallography Open Database"}, "values": {"sites": {"Zn": {"Vzz_1e21_V_per_m2": 0.035, "asymmetry": 0.0, "Vzz_axis": "along c (towards a neighbouring S)", "isotope": "67Zn", "quadrupole_coupling_size_MHz": 0.103, "highest_NQR_line_MHz": 0.031}, "S": {"Vzz_1e21_V_per_m2": 0.3, "asymmetry": 0.0, "isotope": "33S", "quadrupole_coupling_size_MHz": 0.497, "highest_NQR_line_MHz": 0.249}}}, "ground_state": {"method": "r²SCAN", "program": "dft", "energy_above_hull_meV_per_atom": 0, "magnetic_order": "none"}, "run_times": {"this_property": ["r²SCAN single point with electric field gradients (4 atoms, 600 k-points): 5 s on 4 vCPUs (Intel Xeon)."]}}